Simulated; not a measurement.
{"formula": "C21H14BrFO2S", "space_group": "P-1", "property": "electric field gradients and quadrupole couplings", "method": {"name": "r²SCAN+rVV10", "program": "dft", "known_error": "In our tests on 74 crystals, 83 quadrupole couplings of various elements lay typically 10% from the measured ones, and within 25% four times in five, though small ones can be far off."}, "notes": ["The gradients are for atoms at rest. Vzz is the tensor's principal value of largest size. A coupling is the size of eQVzz/h, for the isotope's tabulated quadrupole moment Q (Stone, IAEA, INDC(NDS)-0833, 2021). A site's number counts its element's sites in the structure's order.", "Our tests had no ²H. Where water or a CH₃, NH₃ or NH₄ group turns, a measured coupling is an average, and can be far smaller.", "The remaining notes are on the crystal's structure and ground state.", "In a crystal of molecules, the gap in r²SCAN+rVV10 was typically 35 to 45% narrower than by G₀W₀ in our tests."], "caution": "Some of these results are doubtful; see the notes after them.", "values": {"sites": {"C1": {"Vzz_1e21_V_per_m2": 2.73, "asymmetry": 0.15}, "C2": {"Vzz_1e21_V_per_m2": 3.07, "asymmetry": 0.1}, "C3": {"Vzz_1e21_V_per_m2": 2.37, "asymmetry": 0.23}, "C4": {"Vzz_1e21_V_per_m2": -4.53, "asymmetry": 0.75}, "C5": {"Vzz_1e21_V_per_m2": 3.18, "asymmetry": 0.05}, "C6": {"Vzz_1e21_V_per_m2": 3.31, "asymmetry": 0.13}, "C7": {"Vzz_1e21_V_per_m2": 3.07, "asymmetry": 0.17}, "C8": {"Vzz_1e21_V_per_m2": 2.31, "asymmetry": 0.2}, "C9": {"Vzz_1e21_V_per_m2": -2.35, "asymmetry": 0.42}, "C10": {"Vzz_1e21_V_per_m2": 2.8, "asymmetry": 0.12}, "C11": {"Vzz_1e21_V_per_m2": 2.84, "asymmetry": 0.11}, "C12": {"Vzz_1e21_V_per_m2": 1.75, "asymmetry": 0.89}, "C13": {"Vzz_1e21_V_per_m2": -3.32, "asymmetry": 0.59}, "C14": {"Vzz_1e21_V_per_m2": 1.01, "asymmetry": 0.43}, "C15": {"Vzz_1e21_V_per_m2": -3.38, "asymmetry": 0.78}, "C16": {"Vzz_1e21_V_per_m2": 0.85, "asymmetry": 0.61}, "C17": {"Vzz_1e21_V_per_m2": 2.44, "asymmetry": 0.17}, "C18": {"Vzz_1e21_V_per_m2": 1.91, "asymmetry": 0.57}, "C19": {"Vzz_1e21_V_per_m2": 1.91, "asymmetry": 0.25}, "C20": {"Vzz_1e21_V_per_m2": 1.89, "asymmetry": 0.34}, "C21": {"Vzz_1e21_V_per_m2": -3.34, "asymmetry": 0.95}, "H1": {"Vzz_1e21_V_per_m2": 2.85, "asymmetry": 0.07, "isotope": "2H", "quadrupole_coupling_size_MHz": 0.197, "highest_NQR_line_MHz": 0.151}, "H2": {"Vzz_1e21_V_per_m2": 2.87, "asymmetry": 0.07, "isotope": "2H", "quadrupole_coupling_size_MHz": 0.199, "highest_NQR_line_MHz": 0.152}, "H3": {"Vzz_1e21_V_per_m2": 2.88, "asymmetry": 0.06, "isotope": "2H", "quadrupole_coupling_size_MHz": 0.199, "highest_NQR_line_MHz": 0.152}, "H4": {"Vzz_1e21_V_per_m2": 2.89, "asymmetry": 0.06, "isotope": "2H", "quadrupole_coupling_size_MHz": 0.2, "highest_NQR_line_MHz": 0.153}, "H5": {"Vzz_1e21_V_per_m2": 2.89, "asymmetry": 0.06, "isotope": "2H", "quadrupole_coupling_size_MHz": 0.199, "highest_NQR_line_MHz": 0.153}, "H6": {"Vzz_1e21_V_per_m2": 2.81, "asymmetry": 0.03, "isotope": "2H", "quadrupole_coupling_size_MHz": 0.194, "highest_NQR_line_MHz": 0.147}, "H7": {"Vzz_1e21_V_per_m2": 2.86, "asymmetry": 0.06, "isotope": "2H", "quadrupole_coupling_size_MHz": 0.197, "highest_NQR_line_MHz": 0.151}, "H8": {"Vzz_1e21_V_per_m2": 2.72, "asymmetry": 0.06, "isotope": "2H", "quadrupole_coupling_size_MHz": 0.188, "highest_NQR_line_MHz": 0.144}, "H9": {"Vzz_1e21_V_per_m2": 2.83, "asymmetry": 0.07, "isotope": "2H", "quadrupole_coupling_size_MHz": 0.196, "highest_NQR_line_MHz": 0.15}, "H10": {"Vzz_1e21_V_per_m2": 2.8, "asymmetry": 0.04, "isotope": "2H", "quadrupole_coupling_size_MHz": 0.194, "highest_NQR_line_MHz": 0.147}, "H11": {"Vzz_1e21_V_per_m2": 2.9, "asymmetry": 0.05, "isotope": "2H", "quadrupole_coupling_size_MHz": 0.2, "highest_NQR_line_MHz": 0.153}, "H12": {"Vzz_1e21_V_per_m2": 2.78, "asymmetry": 0.02, "isotope": "2H", "quadrupole_coupling_size_MHz": 0.192, "highest_NQR_line_MHz": 0.145}, "H13": {"Vzz_1e21_V_per_m2": 2.89, "asymmetry": 0.08, "isotope": "2H", "quadrupole_coupling_size_MHz": 0.2, "highest_NQR_line_MHz": 0.154}, "H14": {"Vzz_1e21_V_per_m2": 2.96, "asymmetry": 0.07, "isotope": "2H", "quadrupole_coupling_size_MHz": 0.204, "highest_NQR_line_MHz": 0.157}, "O1": {"Vzz_1e21_V_per_m2": 14.6, "asymmetry": 0.32, "isotope": "17O", "quadrupole_coupling_size_MHz": 9.02, "highest_NQR_line_MHz": 2.66}, "O2": {"Vzz_1e21_V_per_m2": 16.6, "asymmetry": 0.2, "isotope": "17O", "quadrupole_coupling_size_MHz": 10.2, "highest_NQR_line_MHz": 3.05}, "S": {"Vzz_1e21_V_per_m2": -20.1, "asymmetry": 0.19, "isotope": "33S", "quadrupole_coupling_size_MHz": 33.7, "highest_NQR_line_MHz": 17.0}, "Br": {"Vzz_1e21_V_per_m2": 72.4, "asymmetry": 0.06, "Vzz_axis": "towards a neighbouring C", "isotope": "79Br", "quadrupole_coupling_size_MHz": 541, "highest_NQR_line_MHz": 270}, "F": {"Vzz_1e21_V_per_m2": 27.3, "asymmetry": 0.2}}}, "structure": {"cell": {"a": 7.803, "b": 10.533, "c": 11.032, "alpha": 73, "beta": 73.41, "gamma": 80.63}, "sites": [["C", "2i", 0.0354, 0.0802, 0.1097], ["C", "2i", 0.067, 0.943, 0.3611], ["C", "2i", 0.0883, 0.6542, 0.7261], ["C", "2i", 0.086, 0.5674, 0.6538], ["C", "2i", 0.0957, 0.0459, 0.6711], ["C", "2i", 0.1114, 0.9786, 0.797], ["C", "2i", 0.1508, 0.6045, 0.8377], ["C", "2i", 0.142, 0.4331, 0.6897], ["C", "2i", 0.1959, 0.0709, 0.1442], ["C", "2i", 0.2141, 0.001, 0.2683], ["C", "2i", 0.2018, 0.3841, 0.803], ["C", "2i", 0.2084, 0.469, 0.8783], ["C", "2i", 0.2728, 0.4235, 0.996], ["C", "2i", 0.2871, 0.6789, 0.2333], ["C", "2i", 0.3255, 0.4642, 0.1667], ["C", "2i", 0.3396, 0.3039, 0.0658], ["C", "2i", 0.3364, 0.5325, 0.2536], ["C", "2i", 0.3745, 0.3282, 0.1781], ["C", "2i", 0.3982, 0.4545, 0.3612], ["C", "2i", 0.4399, 0.252, 0.2852], ["C", "2i", 0.4473, 0.3188, 0.3745], ["H", "2i", 0.0244, 0.132, 0.0111], ["H", "2i", 0.0427, 0.7585, 0.6951], ["H", "2i", 0.08, 0.8883, 0.4583], ["H", "2i", 0.1561, 0.6717, 0.8939], ["H", "2i", 0.1377, 0.3687, 0.6302], ["H", "2i", 0.1782, 0.6993, 0.3145], ["H", "2i", 0.2102, 0.0911, 0.5982], ["H", "2i", 0.2367, 0.9713, 0.8239], ["H", "2i", 0.2454, 0.2791, 0.8313], ["H", "2i", 0.2463, 0.7235, 0.1424], ["H", "2i", 0.3431, 0.9914, 0.29], ["H", "2i", 0.4009, 0.7291, 0.2302], ["H", "2i", 0.4091, 0.501, 0.4339], ["H", "2i", 0.4858, 0.1478, 0.2968], ["O", "2i", 0.2645, 0.5211, 0.0572], ["O", "2i", 0.4513, 0.9146, 0.9293], ["S", "2i", 0.3848, 0.1495, 0.0248], ["Br", "2i", 0.4651, 0.7795, 0.477], ["F", "2i", 0.0265, 0.6158, 0.5444]], "relaxed_in": "r²SCAN+rVV10", "starting_structure": "a measured one from the Crystallography Open Database"}, "ground_state": {"method": "r²SCAN+rVV10", "program": "dft", "energy_above_hull_meV_per_atom": 246, "magnetic_order": "none"}, "notes_on_the_results": {"notes": ["By Löwdin's projections, Br's p orbital along the axis of Vzz holds 1.22 electrons, and the two across it 1.95 each on average. These counts move charge from anions to cations, so they compare only between sites with like neighbours, and to about 0.03 electron. In our tests such counts followed large changes of a gradient, but not always those of about 10%.", "Where the asymmetry is near 1, Vzz's sign and axis say little."]}, "run_times": {"this_property": ["r²SCAN+rVV10 single point with electric field gradients (80 atoms, 60 k-points): 33 s on 16 vCPUs (AMD EPYC).", "r²SCAN+rVV10 single point (80 atoms, 60 k-points): 47 s on 16 vCPUs (AMD EPYC).", "Together these used 21 vCPU-minutes."]}}